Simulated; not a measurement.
{"material": "P6₃/mmc Zr(0001) on Fd-3m LaPt₂(111)", "family": "joints between two conductors", "design": {"substrate": "LaPt2", "film": "Zr", "fit": 1}, "method": "One abrupt interface between two stoichiometric slabs in vacuum, at 0 K, with the film strained to the substrate. Indices are on the axes of each space group's standard setting. Each crystal was relaxed beforehand in r²SCAN+rVV10 in VASP. The learned potential PET-MAD ranked its faces and endings, and with D3 chose the arrangement, and but for magnetic metals and some other magnets set the film's thinning and inner displacements and each slab's far face, which DFT holds as they are. r²SCAN+rVV10 in our DFT code (PAW, 480 eV, dipole correction) relaxed up to 6 Å on each side of the interface, and the same atoms of each slab alone, for up to three pairs of endings. The values are those of the pair with the highest work of separation less the cost of its two cuts, which is the potential's less what the bare slabs gain in DFT.", "check_against_measurements": {"summary": "The works were compared with published values for 30 pairs. The 6 pairs of solid elements, whose values rest on estimated surface energies, were 0.27 J/m² off (root mean square), but the 24 of a metal on a carbide, nitride or boride, mostly measured as liquid drops and then raised by 28% (the median by which the solid metals' calculated surface energies exceed their liquids' measured surface tensions), were 1.3 J/m² too high on average, and their differences hardly beat predicting none (1.15 against 1.26 J/m²). The work functions of 41 faces, nearly all of elements, were 0.31 eV off, and 0.11 eV too low on average. Works between other compounds, and the distance, are unchecked. About a fifth of the library was added after this comparison: most of its magnets, ordered alloys and semimetals, every crystal of over 24 atoms, and those with Pr, Nd or a noble gas.", "properties": {"work of separation": {"bar": "missed, with an error in a change of 1.18 J/m², against a bar of 0.45 and 1.44 for predicting no change", "least_change_taken_as_resolved": "1.45 J/m²"}, "contact potential": {"bar": "missed, with an error in a change of 0.41 eV, against a bar of 0.30 and 0.82 for predicting no change", "least_change_taken_as_resolved": "0.45 eV"}}}, "warnings": ["Nothing tests how far the two crystals would react in time, or whether this interface could be grown. Other faces, endings or oxygen contents can give very different values."], "substrate": {"formula": "LaPt2", "space_group": "Fd-3m", "lattice_lengths_A": [7.801, 7.801, 7.801], "face": "(111)", "cells_in_the_ending": 1, "outer_planes_before_relaxing": "Pt, La at 0.6 Å, Pt₃ at 2.3 Å", "on_the_relaxed_bare_face": "each element's outermost atom lies at a depth of 0.0 Å for Pt and 0.3 Å for La", "bare_work_function_eV": 3.91}, "film": {"formula": "Zr", "space_group": "P6_3/mmc", "lattice_lengths_A": [3.236, 3.236, 5.14], "face": "(0001)", "cells_in_the_ending": 1, "outer_planes_before_relaxing": "Zr, Zr at 2.6 Å", "note": "The lattice lengths are the unstrained crystal's, and the bare levels the strained film's.", "bare_work_function_eV": 4.41}, "fit": "3 cells of Zr(0001) on 1 of LaPt₂(111), with [01-10] along [10-1], in 26.3 Å² and 33 atoms; the film is strained by −1.6% and −1.6% in the plane and +1.1% along its normal", "values": {"work_of_separation_J_per_m2": 3.24, "shortest_distance_across_A": 2.77, "contact_potential_eV": 0.5}, "standard_errors": {}, "definitions": {"work_of_separation_J_per_m2": "The energy to part the interface into two relaxed slabs, with the film still strained.", "shortest_distance_across_A": "The shortest distance between an atom of the substrate and one of the film.", "contact_potential_eV": "The film's work function less the substrate's, on the bare faces that join."}, "search": ["the learned potential PET-MAD, with D3's dispersion, relaxed 30 placings of 3 pairs of endings, and has a work of separation of 3.42 J/m² for this one", "LaPt₂ ends, before relaxing and in one cell of its face, in Pt, La at 0.6 Å, Pt₃ at 2.3 Å", "Zr ends, before relaxing and in one cell of its face, in Zr, Zr at 2.6 Å"], "other_endings": ["in the same DFT with LaPt₂ ending in La, Pt at 0.6 Å, La at 1.1 Å, Pt₃ at 2.8 Å, which ranks 0.50 J/m² behind: contact potential +0.98 eV and work of separation 2.84 J/m², with a bare work function of 3.43 eV for LaPt₂ and Zr–Pt nearest across (its joined cell's furthest atom, of La, moved 0.32 Å)", "in the same DFT with LaPt₂ ending in La, Pt₃ at 1.7 Å, which ranks 0.83 J/m² behind: contact potential +2.05 eV and work of separation 2.40 J/m², with a bare work function of 2.36 eV for LaPt₂ and Zr–La nearest across (its joined cell's furthest atom, of Zr, moved 0.67 Å)"], "bonding": "shortest distance across 2.77 Å (Zr–Pt, the film's atom first); contacts within 1.17 times their covalent radii and 0.7 Å of both atoms' shortest: Zr–Pt 11.4 per nm² at 2.77–2.79 Å, Zr–La 11.4 per nm² at 3.42–3.44 Å", "structure": {"cell_A": [[5.516, 0.0, 0.0], [-2.758, 4.777, 0.0], [0.0, 0.0, 38.4]], "symbols": "La Pt Pt Pt La Pt La Pt Pt Pt La Pt La Pt Pt Pt La Pt Zr Zr Zr Zr Zr Zr Zr Zr Zr Zr Zr Zr Zr Zr Zr", "substrate_atoms": 18, "positions_from_the_learned_potential_A": [[-0.01, 3.2, 6.6], [4.16, 0.79, 8.11], [1.38, 0.79, 8.1], [2.76, 3.2, 8.11], [0.0, 3.19, 9.87], [2.76, 1.59, 10.37], [5.51, 0.0, 10.93], [1.38, 2.39, 12.61], [-1.38, 2.39, 12.61], [2.76, 0.0, 12.61], [0.0, 0.01, 14.33], [-0.0, 3.19, 14.85], [2.75, 1.61, 15.4], [-1.39, 4.0, 17.09], [1.38, 4.0, 17.09], [-0.01, 1.61, 17.1], [2.75, 1.62, 18.71], [5.5, 0.02, 19.5], [3.64, 3.22, 31.8], [4.56, 1.63, 29.35], [3.65, 3.23, 26.73], [4.56, 1.63, 24.13], [3.64, 3.24, 21.59], [3.64, 0.04, 31.8], [1.8, 3.22, 29.35], [3.65, 0.04, 26.73], [1.8, 3.21, 24.13], [3.67, 0.02, 21.58], [0.88, 1.63, 31.8], [1.8, 0.04, 29.35], [0.89, 1.63, 26.73], [1.81, 0.04, 24.13], [0.87, 1.61, 21.57]], "relaxed_positions_A": [[-0.01, 3.2, 6.6], [4.16, 0.79, 8.11], [1.38, 0.79, 8.1], [2.76, 3.2, 8.11], [0.0, 3.19, 9.87], [2.76, 1.59, 10.37], [5.51, 0.0, 10.93], [1.38, 2.39, 12.61], [-1.38, 2.39, 12.61], [2.76, 0.0, 12.61], [-0.0, -0.0, 14.34], [-0.01, 3.19, 14.85], [2.75, 1.6, 15.4], [-1.4, 3.94, 17.09], [1.36, 4.03, 17.08], [0.05, 1.6, 17.08], [2.76, 1.61, 18.68], [5.51, 0.01, 19.47], [3.65, 3.21, 31.78], [4.57, 1.62, 29.33], [3.65, 3.22, 26.71], [4.58, 1.61, 24.07], [3.64, 3.22, 21.57], [3.65, 0.03, 31.78], [1.81, 3.21, 29.33], [3.65, 0.03, 26.71], [1.82, 3.22, 24.07], [3.67, 0.02, 21.57], [0.89, 1.62, 31.78], [1.81, 0.03, 29.33], [0.89, 1.62, 26.71], [1.81, 0.04, 24.07], [0.88, 1.61, 21.56]], "largest_force_eV_per_A": 0.014}, "run_times": ["structure search with the learned potential PET-MAD and D3 (33 atoms): 98 s on 16 vCPUs (Intel Xeon).", "r²SCAN+rVV10 relaxation of a slab in our DFT code, 3 runs (18 to 33 atoms): 96 to 257 s each on 16 vCPUs (AMD EPYC, Intel Xeon).", "r²SCAN+rVV10 single point of a slab in our DFT code, 3 runs (18 to 33 atoms): 59 to 261 s each on 16 vCPUs (AMD EPYC, Intel Xeon).", "r²SCAN+rVV10 relaxation of a slab in our DFT code, 4 runs (15 to 33 atoms): 23 to 174 s each on 16 vCPUs (AMD EPYC, Intel Xeon).", "r²SCAN+rVV10 single point of a slab in our DFT code, 4 runs (15 to 33 atoms): 22 to 272 s each on 16 vCPUs (AMD EPYC, Intel Xeon)."]}